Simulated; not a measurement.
{"formula": "Ba3FeRu2O9", "space_group": "P6_3mc", "property": "Bader charges", "method": {"name": "r²SCAN+U (U = 2.5 eV on Fe), with Bader's analysis of the density", "program": "our DFT code", "known_error": "In our tests on over 100 crystals, our DFT code's and VASP's mean charges of an element differed by 0.01 e in the median, and by about 0.3 e at most, in perchlorates, where our DFT code's match a calculation with all the electrons."}, "notes": ["Sites are numbered by element in the order of the structure's list, and are given only where an element's atoms differ by 0.05 e or more.", "A Bader charge is not an oxidation state: in a salt it's usually smaller, and in an alloy it also counts how the atoms share the space.", "Our own script averages the atoms' charges, and gives any maximum of the density on a bond between two like atoms of a non-metal or metalloid to those atoms.", "Electrons between the atoms, as in an electride, count as an atom's unless the density has a maximum there.", "The remaining notes are on the crystal's structure and ground state.", "r²SCAN+U can choose the wrong magnetic order, or give one to a crystal that really has none."], "caution": "The crystal's structure or ground state is in some doubt; see the notes after the results.", "structure": {"cell": {"a": 5.739, "c": 14.088}, "sites": [["Ba", "2a", 0, 0, 0], ["Ba", "2b", "1/3", "2/3", 0.1563], ["Ba", "2b", "1/3", "2/3", 0.8423], ["Fe", "2b", "1/3", "2/3", 0.5989], ["Ru", "2a", 0, 0, 0.2486], ["Ru", "2b", "1/3", "2/3", 0.4089], ["O", "6c", 0.163, 0.837, 0.6692], ["O", "6c", 0.1659, 0.8341, 0.329], ["O", "6c", 0.4849, 0.5151, 0.4957]], "relaxed_in": "r²SCAN+U (U = 2.5 eV on Fe)", "starting_structure": "a calculated one from the Alexandria database"}, "values": {"mean_charges_e": {"Ba": 1.61, "Fe": 1.85, "Ru": 1.94, "O": -1.17}, "charges_of_unlike_sites_e": {"O1": -1.21, "O2": -1.14, "O3": -1.17}, "mean_basin_volumes_Å3": {"Ba": 21.4, "Fe": 7.5, "Ru": 10.1, "O": 12.1}}, "ground_state": {"method": "r²SCAN+U", "program": "our DFT code", "energy_above_hull_meV_per_atom": 7, "magnetic_order": "antiferromagnetic"}, "notes_on_the_results": {"notes": ["The remaining notes are on the crystal's structure and ground state.", "The crystal lies 7 meV per atom above another structure of this formula, one from the Materials Project in space group P6_3/mmc.", "The Ru ions lie on a symmetry axis and, by a rough count from the net moment, may have their d level partly filled, and no run started from a Jahn–Teller distortion that alternates from ion to ion. So r²SCAN+U could have missed a gap that needs such a distortion, or an order of the orbitals or charges.", "The crystal comes out as a metal with its U, which suits insulators: a U favours moments, and an order of charges or orbitals that would open a gap can be missed.", "The ground state leaves out spin–orbit coupling, which is strong on Ru, and can change or remove the moments, and with them the order and any gap."]}, "run_times": {"this_property": ["Our DFT code, r²SCAN+U single point with Bader charges (30 atoms, 324 k-points, spin-polarised): 2.4 min on 16 vCPUs (AMD EPYC)."]}}